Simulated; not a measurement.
{"property": "hyperfine couplings of a paramagnetic defect, as ESR and ENDOR would see them", "host": "wurtzite AlN", "formula": "AlN", "defect": "Ge on a site of Al next to a vacancy of Al", "symbol": "Ge_Al–v_Al", "charge": 1, "spin_S": "3/2", "method": "Every coupling is calculated by DFT, and not measured, in the plane-wave PAW program VASP 6.6.1 (a patched build), with the tensors as in Szász, Hornos, Marsman and Gali (Phys. Rev. B 88, 075202). Each is under its method's name: the screened hybrid HSE06; DD-PBE0, an unscreened hybrid with a share of 1/ε∞ = 0.236 of exact exchange (with ε∞ from r²SCAN in our DFT code); the meta-GGA r²SCAN; or the GGA PBEsol. With less exact exchange a trapped carrier tends to spread further. The cell has 160 sites, on r²SCAN's lattice from our DFT code, with the Γ point alone, a cutoff of 400 eV and the PAW files Al_GW, Ge_d_GW and N. The starting structure and the spin came from an earlier search over sites, shapes and spins, in r²SCAN and HSE06 in our DFT code. HSE06 relaxed it at that spin, aiming at forces under 0.05 eV/Å. Each method was then made self-consistent at that one structure and spin, from HSE06's orbitals. To show the one k-point's error, which is probably smaller in the hybrids, PBEsol was also run on a 2×2×2 Monkhorst–Pack mesh. The contact term includes VASP's perturbative term for the core's polarisation at N, which VASP finds with a GGA's potential in every method. It leaves out the frozen core's polarisation at Al and Ge. No zero-field splitting is given, since this method can't give one for spins on heavier atoms or on separate anions. The calculation is scalar-relativistic, with no spin–orbit coupling, and so has no g shift and no orbital term. It has no vibrations either. Nuclear spins, moments and abundances are from EasySpin's table, after Stone (IAEA INDC(NDS)-0658 and 0650).", "lab_check": "For nuclei other than transition-metal guests' own, the method passed its check against 73 measured couplings of 45 centres: HSE06's median error in a coupling's size was 7%, with 65 within 30%. DD-PBE0's was 7%, r²SCAN's 10% and PBEsol's 19%. HSE06's median error in 16 measured quadrupole couplings' sizes was 8%, and 58 of 71 centres had the point group of their source's model. Signs weren't checked, and many of the measured values were read from abstracts or from others' tables. Another 8 measured centres have no finished calculation.", "known_error": "In tests in HSE06 on a few centres, the largest coupling of the atom with the most spin changed by up to 7% in a cell twice as large (5 centres, in SiC, AlN, Si₃N₄ and HfO₂), by up to 3% with a higher cutoff and finer grids (9 centres), and by under 1% when relaxed further (10). In the first two of those tests, weaker couplings changed by up to 11% and 6%. All of those were at the Γ point. For five more centres in smaller cells of InGaZnO₄, In₂O₃ and ZnO, three of them at a mean-value point, the higher cutoff and finer grids changed none by over 4%. In narrower gaps the spin reaches further, and the errors are larger: for Se⁺ in Si, in PBEsol, 512 sites on a mesh changed the nearest Si's coupling by about 20%, and a weaker one by over a factor of two. Each PAW file was tested on a few small radicals or free ions, against all-electron X2C in PySCF in the same functional, with the coupling's operator by our own code. Each isotope below has VASP's error in a for the worst test with s-like spin, and for the worst with pure p or d spin, whose a comes from polarisation alone, where there was such a test. Those errors are percentages of the all-electron HSE06 value, and a positive one lies on the side away from zero. With p or d spin, much of r²SCAN's and PBEsol's difference from HSE06 in a is this error in the core's treatment, so b and the atoms' spins compare the functionals more fairly. The field gradients weren't tested in that way. Quadrupole couplings of B, Zn, Ga, Ge and In may be somewhat off. Searching 61 defects again, with three times the random moves, found a lower state at 7 of their 183 stable charges (4%).", "definitions": "Couplings are for H = S·A·I, with the state's whole spin S, and include the sign of the isotope's magnetic moment. The isotropic part a is the contact term. The axial part b is half of the dipolar principal value of largest size, so an axial tensor has a + 2b along its axis and a − b across it. At g = 2, 28.0 MHz splits a line by 1 mT. Vzz is the electric field gradient's principal value of largest size, and η is |Vxx − Vyy|/|Vzz|. In the methods other than HSE06, b and Vzz are from the principal values whose axes lie nearest to HSE06's. An atom's spin is the net spin, in electrons, of all the space that is nearer to it than to any other atom, so a vacancy's is shared among its neighbours. The parts by angular momentum are those within its PAW sphere, which misses much of a diffuse orbital and can take in some of a neighbour's. Places are in Å from the defect's middle. They and the axes are in the Cartesian frame of the primitive cell below. A small v is a vacancy.", "notes": ["Another state, with Sz = 1/2, was relaxed too, and in HSE06 lies 0.02 eV above this one. That one has opposed spins, and so is a mixture of spin states, whose own energies usually lie further apart.", "The quadrupole coupling of Al may be somewhat too small, through its PAW file."], "structure_in_HSE06": {"in_words": "One Ge lies on a 4-fold site of Al, with 4 N at 1.81 to 1.89 Å. A 4-fold site of Al is empty, 3.02 Å from the Ge.", "atoms_as_element_x_y_z_spin": ["Ge 0.78 0.45 -1.21 0.00", "N 0.87 0.50 0.60 0.15", "N -0.76 -0.44 -1.86 0.01", "N 0.77 2.22 -1.87 0.00", "N 2.31 -0.44 -1.87 0.00", "N -2.54 0.57 0.55 0.83", "N -0.78 -2.48 0.54 0.83", "N -0.78 -0.45 3.37 0.81"]}, "spin_on_all_atoms_by_element": {"HSE06": {"Al": 0.02, "Ge": 0.0, "N": 2.98}, "DD-PBE0": {"Al": 0.02, "Ge": 0.0, "N": 2.98}, "r²SCAN": {"Al": 0.01, "Ge": 0.0, "N": 2.99}, "PBEsol": {"Al": 0.06, "Ge": 0.0, "N": 2.94}, "PBEsol on the mesh": {"Al": 0.07, "Ge": 0.0, "N": 2.93}}, "isotopes": {"⁷³Ge": {"I": "9/2", "γ/2π_MHz/T": -1.49, "Q_barn": -0.19, "natural_abundance_percent": 7.73, "tests_on_radicals": {"with s-like spin": {"all_electron_a_in_HSE06_MHz": -209, "VASP's_error_percent": {"HSE06": -3, "r²SCAN": -4, "PBEsol": 0}}, "with pure p spin": {"all_electron_a_in_HSE06_MHz": -60.2, "VASP's_error_percent": {"HSE06": -12, "r²SCAN": -18, "PBEsol": 1}}, "VASP's_error_in_b_in_HSE06_percent": -1}}, "¹⁴N": {"I": "1", "γ/2π_MHz/T": 3.078, "Q_barn": 0.02044, "natural_abundance_percent": 99.632, "tests_on_radicals": {"with s-like spin": {"all_electron_a_in_HSE06_MHz": 127, "VASP's_error_percent": {"HSE06": 2, "r²SCAN": 13, "PBEsol": 5}}, "with pure p spin": {"all_electron_a_in_HSE06_MHz": 26.2, "VASP's_error_percent": {"HSE06": 6, "r²SCAN": 67, "PBEsol": 22}}, "VASP's_error_in_b_in_HSE06_percent": 3}}, "²⁷Al": {"I": "5/2", "γ/2π_MHz/T": 11.103, "Q_barn": 0.1466, "natural_abundance_percent": 100.0, "tests_on_radicals": {"with s-like spin": {"all_electron_a_in_HSE06_MHz": 640, "VASP's_error_percent": {"HSE06": -1, "r²SCAN": -5, "PBEsol": 0}}, "with pure p spin": {"all_electron_a_in_HSE06_MHz": -118, "VASP's_error_percent": {"HSE06": 4, "r²SCAN": 11, "PBEsol": -4}}, "VASP's_error_in_b_in_HSE06_percent": 0}}}, "about_the_shells": "No symmetry was imposed on the runs. The approximate point group has those of the crystal's operations that keep the nearby atoms within 0.07 Å (0.2 Å in a flexible network, if its bonds match), and the main spins and their couplings within 15%, in HSE06 or on a mesh if one was run. Spins and tensors are averaged over it, since the supercell and its k-point often have less symmetry than the defect. Where they split like nuclei by more than that, the group found is too low. A shell is the nuclei of one element that lie about as far from the defect's middle and whose principal values match within about 5% of the largest, by symmetry or by chance. Its values are their mean, and its place, neighbours and axis are those of one of them. Only the defect's own atoms, those with the most spin and the most strongly coupled are given, and none that lies nearly as close to the defect's image in the next cell. The values are for one frozen structure, whose spin can be gathered on fewer atoms than ESR finds. A real centre that hops or tunnels between like distortions shows their average, and one on another of the host's sites may differ.", "approximate_point_group": "Cs", "shells": [{"nucleus": "⁷³Ge", "count": 1, "role": "the defect's own", "place_Å": "0.78 0.45 -1.21", "from_the_nearest_atom_with_the_most_spin_Å": 3.75, "neighbours": "4 N at 1.81 to 1.89 Å", "spin_on_each_atom": {"HSE06": -0.001, "DD-PBE0": -0.001, "r²SCAN": -0.001, "PBEsol": 0.002, "PBEsol on the mesh": 0.002}, "spin_in_its_sphere_in_HSE06": {"s": -0.001, "p": -0.002, "d": 0.002}, "isotropic_a_MHz": {"HSE06": 1.26, "DD-PBE0": 1.27, "r²SCAN": 1.77, "PBEsol": 1.99, "PBEsol on the mesh": 1.91}, "axial_b_MHz": {"HSE06": -0.03, "DD-PBE0": -0.03, "r²SCAN": -0.05, "PBEsol": -0.08, "PBEsol on the mesh": -0.08}, "principal_values_in_HSE06_MHz": [1.31, 1.27, 1.19], "quadrupole_coupling_eQVzz/h_MHz": {"HSE06": 26.3, "DD-PBE0": 26.2, "r²SCAN": 23.6, "PBEsol": 21.2, "PBEsol on the mesh": 21.8}, "η_in_HSE06": 0.1}, {"nucleus": "¹⁴N", "count": 2, "role": "the one with the most spin in HSE06", "place_Å": "-0.78 -2.48 0.54", "neighbours": "3 Al at 1.88 to 1.89 Å", "spin_on_each_atom": {"HSE06": 0.829, "DD-PBE0": 0.826, "r²SCAN": 0.795, "PBEsol": 0.707, "PBEsol on the mesh": 0.712}, "spin_in_its_sphere_in_HSE06": {"s": 0.02, "p": 0.516}, "isotropic_a_MHz": {"HSE06": 9.53, "DD-PBE0": 9.33, "r²SCAN": 16.8, "PBEsol": 6.99, "PBEsol on the mesh": 7.05}, "core's_part_of_a_in_HSE06_MHz": -12.3, "axial_b_MHz": {"HSE06": 12.4, "DD-PBE0": 12.4, "r²SCAN": 12.1, "PBEsol": 10.4, "PBEsol on the mesh": 10.5}, "principal_values_in_HSE06_MHz": [34.3, -2.86, -2.84], "axis_of_b_in_HSE06": "0.02 0.95 0.31", "quadrupole_coupling_eQVzz/h_MHz": {"HSE06": 5.53, "DD-PBE0": 5.52, "r²SCAN": 5.29, "PBEsol": 4.57, "PBEsol on the mesh": 4.62}, "η_in_HSE06": 0.04}, {"nucleus": "¹⁴N", "count": 1, "place_Å": "-0.78 -0.45 3.37", "from_the_nearest_atom_with_the_most_spin_Å": 3.48, "neighbours": "3 Al at 1.88 Å", "spin_on_each_atom": {"HSE06": 0.809, "DD-PBE0": 0.806, "r²SCAN": 0.774, "PBEsol": 0.683, "PBEsol on the mesh": 0.684}, "spin_in_its_sphere_in_HSE06": {"s": 0.02, "p": 0.509}, "isotropic_a_MHz": {"HSE06": 8.82, "DD-PBE0": 8.6, "r²SCAN": 16.0, "PBEsol": 6.3, "PBEsol on the mesh": 6.34}, "core's_part_of_a_in_HSE06_MHz": -12.2, "axial_b_MHz": {"HSE06": 12.2, "DD-PBE0": 12.2, "r²SCAN": 11.9, "PBEsol": 10.2, "PBEsol on the mesh": 10.2}, "principal_values_in_HSE06_MHz": [33.2, -3.41, -3.38], "axis_of_b_in_HSE06": "-0.02 -0.01 1.00", "quadrupole_coupling_eQVzz/h_MHz": {"HSE06": 5.42, "DD-PBE0": 5.42, "r²SCAN": 5.17, "PBEsol": 4.44, "PBEsol on the mesh": 4.43}, "η_in_HSE06": 0.01}, {"nucleus": "¹⁴N", "count": 1, "place_Å": "0.87 0.50 0.60", "from_the_nearest_atom_with_the_most_spin_Å": 3.41, "neighbours": "1 Ge at 1.81 Å and 2 Al at 1.85 Å", "spin_on_each_atom": {"HSE06": 0.153, "DD-PBE0": 0.157, "r²SCAN": 0.209, "PBEsol": 0.282, "PBEsol on the mesh": 0.272}, "spin_in_its_sphere_in_HSE06": {"s": 0.008, "p": 0.109}, "isotropic_a_MHz": {"HSE06": 6.11, "DD-PBE0": 6.12, "r²SCAN": 8.56, "PBEsol": 6.77, "PBEsol on the mesh": 6.88}, "core's_part_of_a_in_HSE06_MHz": -2.6, "axial_b_MHz": {"HSE06": 2.53, "DD-PBE0": 2.59, "r²SCAN": 3.38, "PBEsol": 4.29, "PBEsol on the mesh": 4.14}, "principal_values_in_HSE06_MHz": [11.2, 3.64, 3.5], "axis_of_b_in_HSE06": "0.82 0.48 -0.31", "quadrupole_coupling_eQVzz/h_MHz": {"HSE06": 1.95, "DD-PBE0": 1.94, "r²SCAN": 1.81, "PBEsol": 1.55, "PBEsol on the mesh": 1.59}, "η_in_HSE06": 0.33}, {"nucleus": "²⁷Al", "count": 2, "place_Å": "-0.78 -2.30 3.72", "from_the_nearest_atom_with_the_most_spin_Å": 3.18, "neighbours": "4 N at 1.87 to 1.90 Å", "spin_on_each_atom": {"HSE06": 0.0, "DD-PBE0": 0.0, "r²SCAN": -0.002, "PBEsol": 0.002, "PBEsol on the mesh": 0.002}, "spin_in_its_sphere_in_HSE06": {"s": -0.003, "p": -0.005, "d": 0.004}, "isotropic_a_MHz": {"HSE06": -9.54, "DD-PBE0": -9.46, "r²SCAN": -9.5, "PBEsol": -7.58, "PBEsol on the mesh": -7.59}, "axial_b_MHz": {"HSE06": 0.32, "DD-PBE0": 0.32, "r²SCAN": 0.23, "PBEsol": 0.28, "PBEsol on the mesh": 0.28}, "principal_values_in_HSE06_MHz": [-10.0, -9.68, -8.91], "axis_of_b_in_HSE06": "-0.04 1.00 -0.01", "quadrupole_coupling_eQVzz/h_MHz": {"HSE06": 3.93, "DD-PBE0": 3.93, "r²SCAN": 3.79, "PBEsol": 3.89, "PBEsol on the mesh": 3.86}, "η_in_HSE06": 0.12}, {"nucleus": "²⁷Al", "count": 2, "place_Å": "-2.38 -3.16 1.24", "from_the_nearest_atom_with_the_most_spin_Å": 1.88, "neighbours": "4 N at 1.87 to 1.88 Å", "spin_on_each_atom": {"HSE06": 0.001, "DD-PBE0": 0.001, "r²SCAN": -0.001, "PBEsol": 0.003, "PBEsol on the mesh": 0.003}, "spin_in_its_sphere_in_HSE06": {"s": -0.003, "p": -0.005, "d": 0.005}, "isotropic_a_MHz": {"HSE06": -9.43, "DD-PBE0": -9.37, "r²SCAN": -9.57, "PBEsol": -7.97, "PBEsol on the mesh": -7.64}, "axial_b_MHz": {"HSE06": 0.43, "DD-PBE0": 0.43, "r²SCAN": 0.34, "PBEsol": 0.38, "PBEsol on the mesh": 0.37}, "principal_values_in_HSE06_MHz": [-9.9, -9.81, -8.57], "axis_of_b_in_HSE06": "0.88 0.25 -0.41", "quadrupole_coupling_eQVzz/h_MHz": {"HSE06": -2.76, "DD-PBE0": -2.76, "r²SCAN": -2.68, "PBEsol": -2.8, "PBEsol on the mesh": -2.74}, "η_in_HSE06": 0.94}, {"nucleus": "²⁷Al", "count": 2, "place_Å": "0.83 -3.16 1.24", "from_the_nearest_atom_with_the_most_spin_Å": 1.88, "neighbours": "4 N at 1.87 to 1.89 Å", "spin_on_each_atom": {"HSE06": 0.0, "DD-PBE0": 0.0, "r²SCAN": -0.002, "PBEsol": 0.002, "PBEsol on the mesh": 0.002}, "spin_in_its_sphere_in_HSE06": {"s": -0.003, "p": -0.005, "d": 0.004}, "isotropic_a_MHz": {"HSE06": -9.41, "DD-PBE0": -9.35, "r²SCAN": -9.6, "PBEsol": -7.9, "PBEsol on the mesh": -7.8}, "axial_b_MHz": {"HSE06": 0.38, "DD-PBE0": 0.38, "r²SCAN": 0.3, "PBEsol": 0.34, "PBEsol on the mesh": 0.34}, "principal_values_in_HSE06_MHz": [-9.9, -9.68, -8.66], "axis_of_b_in_HSE06": "0.90 -0.22 0.37", "quadrupole_coupling_eQVzz/h_MHz": {"HSE06": -2.89, "DD-PBE0": -2.89, "r²SCAN": -2.76, "PBEsol": -2.82, "PBEsol on the mesh": -2.75}, "η_in_HSE06": 0.93}, {"nucleus": "²⁷Al", "count": 1, "place_Å": "0.82 0.47 3.71", "from_the_nearest_atom_with_the_most_spin_Å": 4.61, "neighbours": "4 N at 1.87 to 1.90 Å", "spin_on_each_atom": {"HSE06": -0.002, "DD-PBE0": -0.002, "r²SCAN": -0.004, "PBEsol": 0.001, "PBEsol on the mesh": 0.001}, "spin_in_its_sphere_in_HSE06": {"s": -0.003, "p": -0.006, "d": 0.004}, "isotropic_a_MHz": {"HSE06": -9.41, "DD-PBE0": -9.34, "r²SCAN": -9.52, "PBEsol": -7.76, "PBEsol on the mesh": -7.68}, "axial_b_MHz": {"HSE06": 0.32, "DD-PBE0": 0.32, "r²SCAN": 0.24, "PBEsol": 0.3, "PBEsol on the mesh": 0.3}, "principal_values_in_HSE06_MHz": [-9.74, -9.72, -8.78], "axis_of_b_in_HSE06": "0.86 0.50 0.12", "quadrupole_coupling_eQVzz/h_MHz": {"HSE06": 4.52, "DD-PBE0": 4.51, "r²SCAN": 4.3, "PBEsol": 4.29, "PBEsol on the mesh": 4.24}, "η_in_HSE06": 0.03}], "agreement_between_methods": {"about": "Each is against HSE06. The overlap is 1 − Σ|s − s′|/Σ(|s| + |s′|) over all atoms, and is 1 where their spins are the same. The counts and the mean are over the shells above that have a principal value of 5 MHz or more in HSE06, and the mean is of the changes' sizes, in the principal value whose axis lies nearest to that of HSE06's largest. DD-PBE0 has nearly HSE06's share of exact exchange in this host, so their agreement is little test.", "DD-PBE0": {"overlap_of_the_atoms'_spins": 1.0, "shells_with_the_same_sign_of_a": "7 of 7", "same_strongest_shell": true, "mean_change_in_the_largest_principal_value_percent": 1}, "r²SCAN": {"overlap_of_the_atoms'_spins": 0.96, "shells_with_the_same_sign_of_a": "7 of 7", "same_strongest_shell": true, "mean_change_in_the_largest_principal_value_percent": 11}, "PBEsol": {"overlap_of_the_atoms'_spins": 0.88, "shells_with_the_same_sign_of_a": "7 of 7", "same_strongest_shell": true, "mean_change_in_the_largest_principal_value_percent": 20}}, "host_crystal": {"space_group": "P6_3mc", "primitive_cell_Å": ["3.1071 0.0000 0.0000", "-1.5536 2.6908 0.0000", "0.0000 0.0000 4.9789"], "supercell_matrix": [[-4, 0, 0], [1, -2, 2], [2, 5, 0]], "nearest_image_Å": 12.4}, "run_times": ["a rough start in PBEsol or PBEsol+U, an HSE06 relaxation, and the couplings in HSE06 and then in the three other methods, and in PBEsol on a mesh, in VASP (159 atoms): 3,995 s on 16 vCPUs (AMD EPYC).", "a rough start in PBEsol or PBEsol+U and an HSE06 relaxation of the other state, in VASP (159 atoms): 610 s on 16 vCPUs (Intel Xeon)."]}